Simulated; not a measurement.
{"formula": "Y2MgTe4", "space_group": "Fd-3m", "property": "electric field gradients and quadrupole couplings", "method": {"name": "r²SCAN+rVV10", "program": "dft", "known_error": "In our tests on 74 crystals, 83 quadrupole couplings of various elements lay typically 10% from the measured ones, and within 25% four times in five, though small ones can be far off."}, "notes": ["The gradients are for atoms at rest. Vzz is the tensor's principal value of largest size.", "Spin–orbit coupling is left out, which can move the gradients at and beside Te. In our tests it moved some heavy elements' by next to nothing, and Bi's in Bi₂Se₃ by over half.", "The remaining notes are on the crystal's structure and ground state.", "Without spin–orbit coupling, a narrow gap in r²SCAN+rVV10 of a compound of Sb, Te, Hg or Tl can be too wide as well as too narrow.", "With spin–orbit coupling a gap in r²SCAN+rVV10 is usually too narrow, so it needn't be nearer the real one than the gap without."], "values": {"sites": {"Y": {"Vzz_1e21_V_per_m2": 1.22, "asymmetry": 0.0}, "Mg": {"Vzz_1e21_V_per_m2": 0.0}, "Te": {"Vzz_1e21_V_per_m2": 10.0, "asymmetry": 0.0, "Vzz_axis": "along ⟨111⟩ (towards a neighbouring Mg)"}}}, "structure": {"origin_choice": 2, "cell": {"a": 12.484}, "sites": [["Y", "16c", 0, 0, 0], ["Mg", "8b", 0.375, 0.375, 0.375], ["Te", "32e", 0.246, 0.246, 0.246]], "relaxed_in": "r²SCAN+rVV10", "starting_structure": "a calculated one, made by putting other elements into a structure from the Materials Project or the Crystallography Open Database and relaxing it with the learned potential PET-OMat"}, "ground_state": {"method": "r²SCAN+rVV10", "program": "dft", "energy_above_hull_meV_per_atom": 12, "magnetic_order": "none"}, "notes_on_the_results": {"notes": ["Among the atoms of Te, Vzz lies along 4 different directions.", "By Löwdin's projections, Te's p orbital along the axis of Vzz holds 1.62 electrons, and the two across it 1.63 each on average. These counts move charge from anions to cations, so they compare only between sites with like neighbours, and to about 0.03 electron. In our tests an imbalance of under 0.2 electron followed the gradient poorly."]}, "run_times": {"this_property": ["r²SCAN+rVV10 single point with electric field gradients (14 atoms, 5×5×5 k-mesh): 18 s on 4 vCPUs (AMD EPYC).", "r²SCAN+rVV10 single point (14 atoms, 5×5×5 k-mesh): 26 s on 4 vCPUs (AMD EPYC).", "Together these used 2.9 vCPU-minutes."]}}